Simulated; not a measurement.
{"formula": "Rh3PtGe4", "space_group": "Pm", "property": "surface energy and work function", "of": {"face": "(0 0 1)", "terminations": ["Ge, with Rh at 0.85 Å beneath it as cut", "Ge, with Rh at 0.78 Å, Rh at 1.38 Å, Ge at 2.19 Å, Ge at 3.11 Å and Pt at 3.96 Å beneath it as cut"]}, "method": {"name": "r²SCAN on a slab", "program": "dft", "known_error": "In our r²SCAN tests, work functions were 0.2 eV too low on average and up to 0.7 (37 faces of 16 crystals), and five elements' mean surface energies within 21% of measurement; compounds' are untested."}, "notes": ["The surface stress is rough: in our test on one face of a metal, it went from 0.8 to 1.9 N/m with the mesh and the thickness.", "The cut breaks 15.4 Rh–Ge (2.44 to 2.55 Å), 10.3 Rh–Rh (3.10 Å) and 5.1 Pt–Ge (2.63 Å) bonds per nm², for the two new faces together.", "The slab's two sides differ, so its energy and stress are their means, and any pair of numbers is in the order of the terminations.", "The slab is bare and stoichiometric. A learned potential (PET-OMat) chose its cut and starting positions, from which r²SCAN relaxed it, with its middle held. A reconstruction may have been missed, and no other thickness was tried.", "The values leave out spin–orbit coupling."], "structure": {"cell": {"a": 5.601, "b": 3.467, "c": 6.354, "beta": 90.26}, "sites": [["Rh", "1a", 0, 0, 0], ["Rh", "1a", 0.4993, 0, 0.9065], ["Rh", "1b", 0.5009, 0.5, 0.5023], ["Pt", "1b", 0.0025, 0.5, 0.4065], ["Ge", "1a", 0.3198, 0, 0.2723], ["Ge", "1a", 0.807, 0, 0.6364], ["Ge", "1b", 0.1966, 0.5, 0.7833], ["Ge", "1b", 0.6887, 0.5, 0.1274]], "relaxed_in": "r²SCAN", "starting_structure": "a calculated one from the Open Quantum Materials Database", "slab": {"atoms": 16, "thickness_A": 12.7, "surface_cell": {"a": 3.47, "b": 5.6, "gamma": 90.0}}}, "values": {"mean_surface_energy_J_per_m2": 1.68, "work_function_eV": [4.67, 4.5], "mean_tensile_surface_stress_averaged_over_directions_N_per_m": -0.4, "outer_atoms_move_out_from_slab_middle_A": [{"Ge": -0.16}, {"Ge": -0.22}]}, "ground_state": {"method": "r²SCAN", "program": "dft", "energy_above_hull_meV_per_atom": 0, "magnetic_order": "none"}, "notes_on_the_results": {"notes": ["Another cut of this face gives 1.71 J/m², as the mean of its two sides."]}, "run_times": {"this_property": ["The learned potential PET-OMat, first guess at the structure, which DFT may not use (8 atoms): 10 s on 4 vCPUs (Intel Xeon).", "The learned potential PET-OMat, screening and relaxations of candidate slabs, 3 runs (at most 112 atoms): from 46 s (1 face) to 3.3 min (14 faces) on 16 vCPUs, summing to 5.2 min.", "r²SCAN relaxation in a fixed cell, 4 runs (cell with vacuum): from 23 s (16 atoms, 77 k-points, 4 steps) to 77 s (32 atoms, 35 k-points, 5 steps) on 16 vCPUs (AMD EPYC), summing to 2.6 min.", "r²SCAN single point, 7 runs: from 25 s (8 atoms, 1,760 k-points) to 65 s (32 atoms, 80 k-points, cell with vacuum) on 16 vCPUs, summing to 4.5 min.", "Together these used 3.3 vCPU-hours.", "These runs were for 4 cuts of its faces together."]}}